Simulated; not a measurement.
{"formula": "Li3NbO4", "space_group": "I-43m", "property": "core-level shift in X-ray photoemission", "of": {"line": "Nb 3d", "reference": "niobium, in space group 229"}, "method": {"name": "r²SCAN without spin–orbit coupling, with a core electron taken out of one atom in a supercell of 64 atoms, and the valence electrons relaxed (ΔSCF). Our own script subtracts the reference crystal's result", "program": "VASP 6.6.1, with our DFT code and pydefect 0.10.1 for a charged supercell's images", "known_error": "In our tests on 16 lines of oxides with a gap, 11 shifts were 0.4 to 1.5 eV above the measured ones, by 1.1 on average, and the others, which were Ti's and those of the narrow-gap Bi₂O₂Se, were up to 0.8 below them."}, "notes": ["The hole leaves the supercell charged. The screening part includes a correction of +0.66 eV for its periodic images, with the electrons' permittivity of 3.7 that our DFT code gives in r²SCAN.", "Counted from the valence band's top, as the known error's measurements of such crystals are too, a shift tells as much of that top as of the atom's charge. Counted from the Fermi level, as most spectra are, the line would lie higher by up to that top's real distance from the conduction band. The top is r²SCAN's, whose error differs between kinds of state, so a small shift between two crystals with unlike tops may be the functional's.", "A positive shift is a higher binding energy than the reference's. The initial-state part is from the level's depth in the ground state, and the screening part is positive where the hole is screened less well than in the reference. Satellites, vibrations and surfaces are left out.", "The level's depth is from the crystal's own cell, and the screening part from two runs of the supercell with the same settings, with the hole and without. There the hole's atom is a species of its own, and the others may have softer PAW files.", "The reference was calculated at its measured structure.", "The remaining notes are on the crystal's structure and ground state.", "In a wide-gap oxide of Ti, V, Nb, Ta, Mo or W, the gap in r²SCAN is typically 0 to 15% below the measured edge of absorption, by our tests."], "structure": {"cell": {"a": 8.397}, "sites": [["Li", "24g", 0.1211, 0.1211, 0.3937], ["Nb", "8c", 0.3594, 0.3594, 0.3594], ["O", "8c", 0.1134, 0.1134, 0.1134], ["O", "24g", 0.123, 0.123, 0.6372]], "relaxed_in": "r²SCAN", "starting_structure": "a measured one from the Crystallography Open Database"}, "values": {"binding_energy_from_the_valence_band_top_eV": 204.34, "binding_energy_shift_eV": 2.04, "initial_state_part_eV": -0.13, "screening_part_eV": 2.17, "counted_from": "the valence band's top", "reference_counted_from": "the Fermi level"}, "ground_state": {"method": "r²SCAN", "program": "our DFT code", "energy_above_hull_meV_per_atom": 0, "magnetic_order": "none"}, "run_times": {"this_property": ["Our DFT code, r²SCAN DFPT permittivity and Born charges with their ground state (32 atoms, 32 k-points, 32-point k-mesh for the density and further k-points of its own for the field's response): 12 s on 16 vCPUs (AMD EPYC).", "pydefect, image-charge correction: 1 s on 4 vCPUs (AMD EPYC).", "Its runs, timed or not, include those on its reference."]}}